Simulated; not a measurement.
{"formula": "Y2MgCBi", "space_group": "P4/mmm", "property": "Bader charges", "method": {"name": "r²SCAN, with Bader's analysis of the density", "program": "our DFT code", "known_error": "In our tests on over 100 crystals, our DFT code's and VASP's mean charges of an element differed by 0.01 e in the median, and by about 0.3 e at most, in perchlorates, where our DFT code's match a calculation with all the electrons."}, "notes": ["A Bader charge is not an oxidation state: in a salt it's usually smaller, and in an alloy it also counts how the atoms share the space.", "Our own script averages the atoms' charges, and gives any maximum of the density on a bond between two like atoms of a non-metal or metalloid to those atoms.", "Electrons between the atoms, as in an electride, count as an atom's unless the density has a maximum there.", "The values leave out spin–orbit coupling."], "values": {"mean_charges_e": {"Y": 1.61, "Mg": 1.55, "C": -2.67, "Bi": -2.1}, "mean_basin_volumes_Å3": {"Y": 16.7, "Mg": 7.0, "C": 23.3, "Bi": 45.8}}, "structure": {"cell": {"a": 4.988, "c": 4.401}, "sites": [["Y", "2e", 0, 0.5, 0.5], ["Mg", "1a", 0, 0, 0], ["C", "1b", 0, 0, 0.5], ["Bi", "1c", 0.5, 0.5, 0]], "relaxed_in": "r²SCAN", "starting_structure": "a calculated one from the Alexandria database"}, "ground_state": {"method": "r²SCAN", "program": "our DFT code", "energy_above_hull_meV_per_atom": 42, "magnetic_order": "none"}, "run_times": {"this_property": ["Our DFT code, r²SCAN single point with Bader charges (5 atoms, 784 k-points): 12 s on 4 vCPUs (AMD EPYC)."]}}